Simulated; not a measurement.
{"formula": "Y2Co5Si4", "space_group": "Fmmm", "property": "magnetic ground state among collinear orders", "method": {"name": "r²SCAN", "program": "dft", "known_error": "On metals of V to Ni other than oxides and halides in our tests, it told rightly whether a magnet has a net moment or is an antiferromagnet in 82 of 96, made strong magnets' net moments 14% too large on average, and gave moments to 13 of 22 that have no magnetic order. Its competing phases and elements may have used any of our builds. Put on one zero, their energies agreed within 0.13 meV per atom in nine of ten, but about one magnetic run in fifty ended in another state."}, "notes": ["The moments are spins alone, and a site's is that within a sphere whose radius is about 0.4 of its atom's shortest bond.", "A label such as Co2 counts that element's sites, in the structure's order.", "r²SCAN puts the magnetic metals Cr, Fe and Co too low in energy beside many of their compounds, so one that has been made can seem unstable, most of all where that element is among its competing phases.", "Plain r²SCAN's moments in the antiferromagnetic metals that we tested were about right where the measured ones are large, but 1 to 2 μB too high where those are about 2 μB or less. Plain r²SCAN also gives moments, small or large, to many metals that have no magnetic order."], "caution": "Some of these results are doubtful; see the notes after them.", "structure": {"cell": {"a": 5.333, "b": 9.181, "c": 12.857}, "sites": [["Y", "8i", 0, 0, 0.3672], ["Co", "4a", 0, 0, 0], ["Co", "8e", 0.25, 0.25, 0], ["Co", "8f", 0.25, 0.25, 0.25], ["Si", "16m", 0, 0.1505, 0.1331]], "relaxed_in": "r²SCAN", "starting_structure": "a calculated one from the Alexandria database"}, "values": {"magnetic_order": "antiferromagnetic", "kind_of_order_is_decided_in_this_method": true, "net_moment_μB_per_formula_unit": 0.0, "site_moments_μB": {"Co2": [0.91, -0.91]}, "list_of_orders": [{"order": "the ground state's order (spins opposed in all of the Co2–Co2 pairs at 2.64 Å and all at 4.55 Å)", "energy_meV_per_magnetic_atom": -2.5}, {"order": "spins opposed in none of the Co2–Co2 pairs at 2.64 Å and all at 4.55 Å (0.4 μB on only 2/3 of the Co)", "energy_meV_per_magnetic_atom": -0.9}, {"order": "spins opposed in all of the Co1–Co2 pairs at 2.63 Å, none of the Co2–Co2 pairs at 2.64 Å and none at 4.55 Å (0.3 μB on Co)", "energy_meV_per_magnetic_atom": -0.3}, {"order": "no moments", "energy_meV_per_magnetic_atom": 0}]}, "ground_state": {"method": "r²SCAN", "program": "dft", "energy_above_hull_meV_per_atom": 106}, "notes_on_the_results": {"notes": ["By their coarse meshes of k-points, the list's energies can be several meV off.", "Spins are opposed in all of the Co2–Co2 pairs at 2.67 Å. The spins form alternating (111) layers, 2.2 Å apart. DFT often gives a metal weak moments that the real one lacks, so this one's may not be real.", "This is the lowest state found from 11 collinear starts. The list's distances and energies, per magnetic atom, are from rougher runs with fewer k-points, on the structure relaxed from parallel spins. With the two compared states relaxed and with the full k-points, this state lies 18.3 meV per magnetic atom below the state without moments. The atoms that count as magnetic here are 2/5 of the Co.", "This order ends lower than in the list, after a relaxation that strains the crystal by up to 1.4% and shifts atoms by up to 0.05 Å."]}}